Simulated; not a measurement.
{"series": "In on the Hf site of amorphous HfO₂ in a stack of amorphous HfO₂ on amorphous InGaZn₄O₇, by its depth at interface 2, amorphous InGaZn₄O₇ over amorphous HfO₂", "what_changes": "its depth, and with it the local bonds and strain, and the potential of any built-in field, which in a glass is an accident of this small cell", "about": "These values are gathered from the members' own records, and the series may have further members that aren't given here. A pair of members is compared in the methods that have both. The methods disagree on it if two put it in opposite orders, each by more than any stated margin, and it's otherwise too close to tell if one is within that margin. Signs are counted likewise. A percentage is null where the mean size is within the margin. Agreement between methods doesn't show that they're right.", "quantities": [{"quantity": "the level +1/0, in eV over the valence edge of amorphous InGaZn₄O₇", "methods_and_checks": ["Plane-wave PAW DFT, with waves that fade out about a cutoff of 510 eV and end at 561, the one k-point (¼, ¼, ¼) and 0.01 eV of Gaussian smearing. The meta-GGA r²SCAN and the screened hybrid HSE06 each relaxed all the atoms, at a fixed lattice. Each cell is a periodic stack of 200 to 350 atoms or so, and a charge's images are corrected for in a model of layered dielectrics. Each charge has the lowest form that a search found near that site with the charge kept at the defect. Where a level lies outside the stack's gap, one of its charges is only metastable, and may lie several eV over a form that gives its carrier to the bands. A layer's band edges are calculated apart, in the same functional on a k-mesh, and lined up by the potential at its inner atoms. They are the bulk material's, and lack a thin layer's confinement, though a monolayer's are those of the lone sheet. A crystal's have r²SCAN's shift from spin–orbit coupling, which nothing else has, and a glass's lie in the tails of its bands. Against 10 measured levels of dangling bonds at Si and SiC under SiO₂, HSE06 was 0.58 eV off on average (28% of the gap). That failed our check, as it did no better between like cases than predicting no change. On Si its +1/0 levels were on average 0.31 eV too low (28%), and its 0/−1 levels 0.13 eV too high (12%). On SiC those of a C adatom over a second-layer C, which may not be the measured centre, were 2.01 eV too high (62%). Against 46 measured levels of main-group defects in bulk crystals, placed in the middle of such stacks' channels, HSE06 gave a value for 43, and was 0.13 eV off on average (7% of the gap). That missed our marks, but beat predicting no change between like cases. Against 24 measured levels of transition metals placed likewise, HSE06 was 0.18 eV off on average (13% of the gap). That passed our check. Against 9 measured levels in insulators, which are less surely assigned, HSE06 gave a value for 7, and was 0.54 eV off on average (8% of the insulator's calculated gap), mostly too low. That missed our marks, but beat predicting no change between like cases. Against 36 measured valence offsets at insulators, HSE06 was 0.73 eV off on average (36% of their size), mostly too low. That missed our marks, but beat predicting no change between like cases. HSE06's isotropic hyperfine couplings were a median of 22% from 9 measured ones. That missed our marks, but beat predicting no change between like cases."], "members": [{"member": "6.0 Å into the amorphous HfO₂ from interface 2, amorphous InGaZn₄O₇ over amorphous HfO₂ (at Hf156, which was bonded to six O)", "note": "In HSE06 these two charges are never the lowest together. In HSE06's charge +1 the stack's own anions have bonded to each other (O213–O258), which takes two holes. A level that makes such a bond may be the stack's own, and the search reaches it beside only some defects.", "HSE06": 2.07, "HISS": 2.54, "TASK": 0.85, "r²SCAN": 0.95}, {"member": "2.0 Å into the amorphous HfO₂ from interface 2, amorphous InGaZn₄O₇ over amorphous HfO₂ (at Hf147, which was bonded to eight O)", "note": "In charge +1 the atoms ended in different forms in HSE06 and r²SCAN, so part of their difference is one of structure. In HSE06's charge 0 the stack has rebonded well beyond the defect, and an atom over 5 Å away has moved by over 1 Å. Its energy and levels include that rearrangement. In HSE06's charge +1 the stack's own anions have bonded to each other (O108–O242), which takes two holes. A level that makes such a bond may be the stack's own, and the search reaches it beside only some defects. In HSE06's charge 0 and −1 the atoms that have moved or rebonded reach nearly or right across the cell, so that form may need its own periodic images. ", "HSE06": 0.95, "HISS": 1.35, "TASK": -0.39, "r²SCAN": -0.11}, {"member": "1.1 Å into the amorphous HfO₂ from interface 2, amorphous InGaZn₄O₇ over amorphous HfO₂ (at Hf180, which was bonded to six O)", "note": "In HSE06 these two charges are never the lowest together. In HSE06's charge +1 the stack's own anions have bonded to each other (O188–O197), which takes two holes. A level that makes such a bond may be the stack's own, and the search reaches it beside only some defects. A cell of twice the area moves HSE06's energy of charge −1 by +0.29 eV, so the values aren't converged to better than that.", "HSE06": 1.69, "HISS": 2.14, "TASK": 0.55, "r²SCAN": 0.55}, {"member": "0.6 Å into the amorphous HfO₂ from interface 2, amorphous InGaZn₄O₇ over amorphous HfO₂ (at Hf148, which was bonded to seven O)", "note": "In HSE06 these two charges are never the lowest together. In HSE06's charge +1 the stack's own anions have bonded to each other (O209–O226), which takes two holes. A level that makes such a bond may be the stack's own, and the search reaches it beside only some defects. In HSE06's charge +1, 0 and −1 the atoms that have moved or rebonded reach nearly or right across the cell, so that form may need its own periodic images. ", "HSE06": 2.0, "HISS": 2.58, "TASK": 0.6, "r²SCAN": 0.83}], "agreement": {"margin": 0.05, "HISS against HSE06": {"on_each_member's_sign": {"agree": 4, "disagree": 0}, "on_each_pair's_order": {"agree": 5, "disagree": 0, "too_close_to_tell": 1}, "mean_difference": 0.475, "mean_absolute_difference_as_percent_of_the_mean_size": 28.3, "mean_absolute_difference_in_changes_between_members_as_percent_of_their_mean_size": 15.3}, "TASK against HSE06": {"on_each_member's_sign": {"agree": 3, "disagree": 1}, "on_each_pair's_order": {"agree": 5, "disagree": 0, "too_close_to_tell": 1}, "mean_difference": -1.27, "mean_absolute_difference_as_percent_of_the_mean_size": 76.0, "mean_absolute_difference_in_changes_between_members_as_percent_of_their_mean_size": 24.5}, "r²SCAN against HSE06": {"on_each_member's_sign": {"agree": 3, "disagree": 1}, "on_each_pair's_order": {"agree": 6, "disagree": 0}, "mean_difference": -1.12, "mean_absolute_difference_as_percent_of_the_mean_size": 66.9, "mean_absolute_difference_in_changes_between_members_as_percent_of_their_mean_size": 9.5}}}, {"quantity": "the level +1/−1, in eV over the valence edge of amorphous InGaZn₄O₇", "methods_and_checks": ["Plane-wave PAW DFT, with waves that fade out about a cutoff of 510 eV and end at 561, the one k-point (¼, ¼, ¼) and 0.01 eV of Gaussian smearing. The meta-GGA r²SCAN and the screened hybrid HSE06 each relaxed all the atoms, at a fixed lattice. Each cell is a periodic stack of 200 to 350 atoms or so, and a charge's images are corrected for in a model of layered dielectrics. Each charge has the lowest form that a search found near that site with the charge kept at the defect. Where a level lies outside the stack's gap, one of its charges is only metastable, and may lie several eV over a form that gives its carrier to the bands. A layer's band edges are calculated apart, in the same functional on a k-mesh, and lined up by the potential at its inner atoms. They are the bulk material's, and lack a thin layer's confinement, though a monolayer's are those of the lone sheet. A crystal's have r²SCAN's shift from spin–orbit coupling, which nothing else has, and a glass's lie in the tails of its bands. Against 10 measured levels of dangling bonds at Si and SiC under SiO₂, HSE06 was 0.58 eV off on average (28% of the gap). That failed our check, as it did no better between like cases than predicting no change. On Si its +1/0 levels were on average 0.31 eV too low (28%), and its 0/−1 levels 0.13 eV too high (12%). On SiC those of a C adatom over a second-layer C, which may not be the measured centre, were 2.01 eV too high (62%). Against 46 measured levels of main-group defects in bulk crystals, placed in the middle of such stacks' channels, HSE06 gave a value for 43, and was 0.13 eV off on average (7% of the gap). That missed our marks, but beat predicting no change between like cases. Against 24 measured levels of transition metals placed likewise, HSE06 was 0.18 eV off on average (13% of the gap). That passed our check. Against 9 measured levels in insulators, which are less surely assigned, HSE06 gave a value for 7, and was 0.54 eV off on average (8% of the insulator's calculated gap), mostly too low. That missed our marks, but beat predicting no change between like cases. Against 36 measured valence offsets at insulators, HSE06 was 0.73 eV off on average (36% of their size), mostly too low. That missed our marks, but beat predicting no change between like cases. HSE06's isotropic hyperfine couplings were a median of 22% from 9 measured ones. That missed our marks, but beat predicting no change between like cases."], "members": [{"member": "6.0 Å into the amorphous HfO₂ from interface 2, amorphous InGaZn₄O₇ over amorphous HfO₂ (at Hf156, which was bonded to six O)", "note": "In HSE06's charge +1 the stack's own anions have bonded to each other (O213–O258), which takes two holes. A level that makes such a bond may be the stack's own, and the search reaches it beside only some defects.", "HSE06": 1.67, "HISS": 2.16, "TASK": 0.55, "r²SCAN": 0.71}, {"member": "1.1 Å into the amorphous HfO₂ from interface 2, amorphous InGaZn₄O₇ over amorphous HfO₂ (at Hf180, which was bonded to six O)", "note": "In HSE06's charge +1 the stack's own anions have bonded to each other (O188–O197), which takes two holes. A level that makes such a bond may be the stack's own, and the search reaches it beside only some defects. A cell of twice the area moves HSE06's energy of charge −1 by +0.29 eV, so the values aren't converged to better than that.", "HSE06": 1.42, "HISS": 1.82, "TASK": 0.5, "r²SCAN": 0.51}, {"member": "0.6 Å into the amorphous HfO₂ from interface 2, amorphous InGaZn₄O₇ over amorphous HfO₂ (at Hf148, which was bonded to seven O)", "note": "In HSE06's charge +1 the stack's own anions have bonded to each other (O209–O226), which takes two holes. A level that makes such a bond may be the stack's own, and the search reaches it beside only some defects. In HSE06's charge +1, 0 and −1 the atoms that have moved or rebonded reach nearly or right across the cell, so that form may need its own periodic images. ", "HSE06": 1.5, "HISS": 1.96, "TASK": 0.38, "r²SCAN": 0.55}], "agreement": {"margin": 0.05, "HISS against HSE06": {"on_each_member's_sign": {"agree": 3, "disagree": 0}, "on_each_pair's_order": {"agree": 3, "disagree": 0}, "mean_difference": 0.45, "mean_absolute_difference_as_percent_of_the_mean_size": 29.4, "mean_absolute_difference_in_changes_between_members_as_percent_of_their_mean_size": 36.0}, "TASK against HSE06": {"on_each_member's_sign": {"agree": 3, "disagree": 0}, "on_each_pair's_order": {"agree": 1, "disagree": 1, "too_close_to_tell": 1}, "mean_difference": -1.05, "mean_absolute_difference_as_percent_of_the_mean_size": 68.8, "mean_absolute_difference_in_changes_between_members_as_percent_of_their_mean_size": 80.0}, "r²SCAN against HSE06": {"on_each_member's_sign": {"agree": 3, "disagree": 0}, "on_each_pair's_order": {"agree": 2, "disagree": 0, "too_close_to_tell": 1}, "mean_difference": -0.94, "mean_absolute_difference_as_percent_of_the_mean_size": 61.4, "mean_absolute_difference_in_changes_between_members_as_percent_of_their_mean_size": 20.0}}}, {"quantity": "the level 0/−1, in eV over the valence edge of amorphous InGaZn₄O₇", "methods_and_checks": ["Plane-wave PAW DFT, with waves that fade out about a cutoff of 510 eV and end at 561, the one k-point (¼, ¼, ¼) and 0.01 eV of Gaussian smearing. The meta-GGA r²SCAN and the screened hybrid HSE06 each relaxed all the atoms, at a fixed lattice. Each cell is a periodic stack of 200 to 350 atoms or so, and a charge's images are corrected for in a model of layered dielectrics. Each charge has the lowest form that a search found near that site with the charge kept at the defect. Where a level lies outside the stack's gap, one of its charges is only metastable, and may lie several eV over a form that gives its carrier to the bands. A layer's band edges are calculated apart, in the same functional on a k-mesh, and lined up by the potential at its inner atoms. They are the bulk material's, and lack a thin layer's confinement, though a monolayer's are those of the lone sheet. A crystal's have r²SCAN's shift from spin–orbit coupling, which nothing else has, and a glass's lie in the tails of its bands. Against 10 measured levels of dangling bonds at Si and SiC under SiO₂, HSE06 was 0.58 eV off on average (28% of the gap). That failed our check, as it did no better between like cases than predicting no change. On Si its +1/0 levels were on average 0.31 eV too low (28%), and its 0/−1 levels 0.13 eV too high (12%). On SiC those of a C adatom over a second-layer C, which may not be the measured centre, were 2.01 eV too high (62%). Against 46 measured levels of main-group defects in bulk crystals, placed in the middle of such stacks' channels, HSE06 gave a value for 43, and was 0.13 eV off on average (7% of the gap). That missed our marks, but beat predicting no change between like cases. Against 24 measured levels of transition metals placed likewise, HSE06 was 0.18 eV off on average (13% of the gap). That passed our check. Against 9 measured levels in insulators, which are less surely assigned, HSE06 gave a value for 7, and was 0.54 eV off on average (8% of the insulator's calculated gap), mostly too low. That missed our marks, but beat predicting no change between like cases. Against 36 measured valence offsets at insulators, HSE06 was 0.73 eV off on average (36% of their size), mostly too low. That missed our marks, but beat predicting no change between like cases. HSE06's isotropic hyperfine couplings were a median of 22% from 9 measured ones. That missed our marks, but beat predicting no change between like cases."], "members": [{"member": "6.0 Å into the amorphous HfO₂ from interface 2, amorphous InGaZn₄O₇ over amorphous HfO₂ (at Hf156, which was bonded to six O)", "note": "In HSE06 these two charges are never the lowest together. In HSE06's charge +1 the stack's own anions have bonded to each other (O213–O258), which takes two holes. A level that makes such a bond may be the stack's own, and the search reaches it beside only some defects.", "HSE06": 1.28, "HISS": 1.78, "TASK": 0.24, "r²SCAN": 0.47}, {"member": "2.0 Å into the amorphous HfO₂ from interface 2, amorphous InGaZn₄O₇ over amorphous HfO₂ (at Hf147, which was bonded to eight O)", "note": "In charge +1 the atoms ended in different forms in HSE06 and r²SCAN, so part of their difference is one of structure. In HSE06's charge 0 the stack has rebonded well beyond the defect, and an atom over 5 Å away has moved by over 1 Å. Its energy and levels include that rearrangement. In HSE06's charge +1 the stack's own anions have bonded to each other (O108–O242), which takes two holes. A level that makes such a bond may be the stack's own, and the search reaches it beside only some defects. In HSE06's charge 0 and −1 the atoms that have moved or rebonded reach nearly or right across the cell, so that form may need its own periodic images. ", "HSE06": 1.36, "HISS": 1.96, "TASK": 0.4, "r²SCAN": 0.44}, {"member": "1.1 Å into the amorphous HfO₂ from interface 2, amorphous InGaZn₄O₇ over amorphous HfO₂ (at Hf180, which was bonded to six O)", "note": "In HSE06 these two charges are never the lowest together. In HSE06's charge +1 the stack's own anions have bonded to each other (O188–O197), which takes two holes. A level that makes such a bond may be the stack's own, and the search reaches it beside only some defects. A cell of twice the area moves HSE06's energy of charge −1 by +0.29 eV, so the values aren't converged to better than that.", "HSE06": 1.15, "HISS": 1.51, "TASK": 0.44, "r²SCAN": 0.47}, {"member": "0.6 Å into the amorphous HfO₂ from interface 2, amorphous InGaZn₄O₇ over amorphous HfO₂ (at Hf148, which was bonded to seven O)", "note": "In HSE06 these two charges are never the lowest together. In HSE06's charge +1 the stack's own anions have bonded to each other (O209–O226), which takes two holes. A level that makes such a bond may be the stack's own, and the search reaches it beside only some defects. In HSE06's charge +1, 0 and −1 the atoms that have moved or rebonded reach nearly or right across the cell, so that form may need its own periodic images. ", "HSE06": 0.99, "HISS": 1.33, "TASK": 0.15, "r²SCAN": 0.27}], "agreement": {"margin": 0.05, "HISS against HSE06": {"on_each_member's_sign": {"agree": 4, "disagree": 0}, "on_each_pair's_order": {"agree": 6, "disagree": 0}, "mean_difference": 0.45, "mean_absolute_difference_as_percent_of_the_mean_size": 37.7, "mean_absolute_difference_in_changes_between_members_as_percent_of_their_mean_size": 74.2}, "TASK against HSE06": {"on_each_member's_sign": {"agree": 4, "disagree": 0}, "on_each_pair's_order": {"agree": 4, "disagree": 1, "too_close_to_tell": 1}, "mean_difference": -0.887, "mean_absolute_difference_as_percent_of_the_mean_size": 74.3, "mean_absolute_difference_in_changes_between_members_as_percent_of_their_mean_size": 89.5}, "r²SCAN against HSE06": {"on_each_member's_sign": {"agree": 4, "disagree": 0}, "on_each_pair's_order": {"agree": 3, "disagree": 0, "too_close_to_tell": 3}, "mean_difference": -0.782, "mean_absolute_difference_as_percent_of_the_mean_size": 65.5, "mean_absolute_difference_in_changes_between_members_as_percent_of_their_mean_size": 65.3}}}, {"quantity": "the formation energy of charge +1, in eV, with atoms exchanged with their elements and the Fermi level at the valence edge of amorphous InGaZn₄O₇", "methods_and_checks": ["Plane-wave PAW DFT, with waves that fade out about a cutoff of 510 eV and end at 561, the one k-point (¼, ¼, ¼) and 0.01 eV of Gaussian smearing. The meta-GGA r²SCAN and the screened hybrid HSE06 each relaxed all the atoms, at a fixed lattice. Each cell is a periodic stack of 200 to 350 atoms or so, and a charge's images are corrected for in a model of layered dielectrics. Each charge has the lowest form that a search found near that site with the charge kept at the defect. Where a level lies outside the stack's gap, one of its charges is only metastable, and may lie several eV over a form that gives its carrier to the bands. A layer's band edges are calculated apart, in the same functional on a k-mesh, and lined up by the potential at its inner atoms. They are the bulk material's, and lack a thin layer's confinement, though a monolayer's are those of the lone sheet. A crystal's have r²SCAN's shift from spin–orbit coupling, which nothing else has, and a glass's lie in the tails of its bands. Against 10 measured levels of dangling bonds at Si and SiC under SiO₂, HSE06 was 0.58 eV off on average (28% of the gap). That failed our check, as it did no better between like cases than predicting no change. On Si its +1/0 levels were on average 0.31 eV too low (28%), and its 0/−1 levels 0.13 eV too high (12%). On SiC those of a C adatom over a second-layer C, which may not be the measured centre, were 2.01 eV too high (62%). Against 46 measured levels of main-group defects in bulk crystals, placed in the middle of such stacks' channels, HSE06 gave a value for 43, and was 0.13 eV off on average (7% of the gap). That missed our marks, but beat predicting no change between like cases. Against 24 measured levels of transition metals placed likewise, HSE06 was 0.18 eV off on average (13% of the gap). That passed our check. Against 9 measured levels in insulators, which are less surely assigned, HSE06 gave a value for 7, and was 0.54 eV off on average (8% of the insulator's calculated gap), mostly too low. That missed our marks, but beat predicting no change between like cases. Against 36 measured valence offsets at insulators, HSE06 was 0.73 eV off on average (36% of their size), mostly too low. That missed our marks, but beat predicting no change between like cases. HSE06's isotropic hyperfine couplings were a median of 22% from 9 measured ones. That missed our marks, but beat predicting no change between like cases."], "members": [{"member": "6.0 Å into the amorphous HfO₂ from interface 2, amorphous InGaZn₄O₇ over amorphous HfO₂ (at Hf156, which was bonded to six O)", "note": "In HSE06's charge +1 the stack's own anions have bonded to each other (O213–O258), which takes two holes. A level that makes such a bond may be the stack's own, and the search reaches it beside only some defects.", "HSE06": 6.14, "HISS": 5.9, "r²SCAN": 6.99}, {"member": "2.0 Å into the amorphous HfO₂ from interface 2, amorphous InGaZn₄O₇ over amorphous HfO₂ (at Hf147, which was bonded to eight O)", "note": "In charge +1 the atoms ended in different forms in HSE06 and r²SCAN, so part of their difference is one of structure. In HSE06's charge 0 the stack has rebonded well beyond the defect, and an atom over 5 Å away has moved by over 1 Å. Its energy and levels include that rearrangement. In HSE06's charge +1 the stack's own anions have bonded to each other (O108–O242), which takes two holes. A level that makes such a bond may be the stack's own, and the search reaches it beside only some defects. In HSE06's charge 0 and −1 the atoms that have moved or rebonded reach nearly or right across the cell, so that form may need its own periodic images. ", "HSE06": 6.62, "HISS": 6.42, "r²SCAN": 7.51}, {"member": "1.1 Å into the amorphous HfO₂ from interface 2, amorphous InGaZn₄O₇ over amorphous HfO₂ (at Hf180, which was bonded to six O)", "note": "In HSE06's charge +1 the stack's own anions have bonded to each other (O188–O197), which takes two holes. A level that makes such a bond may be the stack's own, and the search reaches it beside only some defects. A cell of twice the area moves HSE06's energy of charge −1 by +0.29 eV, so the values aren't converged to better than that.", "HSE06": 6.02, "HISS": 5.91, "r²SCAN": 6.83}, {"member": "0.6 Å into the amorphous HfO₂ from interface 2, amorphous InGaZn₄O₇ over amorphous HfO₂ (at Hf148, which was bonded to seven O)", "note": "In HSE06's charge +1 the stack's own anions have bonded to each other (O209–O226), which takes two holes. A level that makes such a bond may be the stack's own, and the search reaches it beside only some defects. In HSE06's charge +1, 0 and −1 the atoms that have moved or rebonded reach nearly or right across the cell, so that form may need its own periodic images. ", "HSE06": 6.02, "HISS": 5.92, "r²SCAN": 6.85}], "agreement": {"margin": 0.05, "all methods": {"on_each_member's_sign": {"agree": 4, "disagree": 0}, "on_each_pair's_order": {"agree": 3, "disagree": 0, "too_close_to_tell": 3}}, "HISS against HSE06": {"on_each_member's_sign": {"agree": 4, "disagree": 0}, "on_each_pair's_order": {"agree": 3, "disagree": 0, "too_close_to_tell": 3}, "mean_difference": -0.162, "mean_absolute_difference_as_percent_of_the_mean_size": 2.6, "mean_absolute_difference_in_changes_between_members_as_percent_of_their_mean_size": 26.6}, "r²SCAN against HSE06": {"on_each_member's_sign": {"agree": 4, "disagree": 0}, "on_each_pair's_order": {"agree": 5, "disagree": 0, "too_close_to_tell": 1}, "mean_difference": 0.845, "mean_absolute_difference_as_percent_of_the_mean_size": 13.6, "mean_absolute_difference_in_changes_between_members_as_percent_of_their_mean_size": 13.5}}}, {"quantity": "the formation energy of charge 0, in eV, with atoms exchanged with their elements", "methods_and_checks": ["Plane-wave PAW DFT, with waves that fade out about a cutoff of 510 eV and end at 561, the one k-point (¼, ¼, ¼) and 0.01 eV of Gaussian smearing. The meta-GGA r²SCAN and the screened hybrid HSE06 each relaxed all the atoms, at a fixed lattice. Each cell is a periodic stack of 200 to 350 atoms or so, and a charge's images are corrected for in a model of layered dielectrics. Each charge has the lowest form that a search found near that site with the charge kept at the defect. Where a level lies outside the stack's gap, one of its charges is only metastable, and may lie several eV over a form that gives its carrier to the bands. A layer's band edges are calculated apart, in the same functional on a k-mesh, and lined up by the potential at its inner atoms. They are the bulk material's, and lack a thin layer's confinement, though a monolayer's are those of the lone sheet. A crystal's have r²SCAN's shift from spin–orbit coupling, which nothing else has, and a glass's lie in the tails of its bands. Against 10 measured levels of dangling bonds at Si and SiC under SiO₂, HSE06 was 0.58 eV off on average (28% of the gap). That failed our check, as it did no better between like cases than predicting no change. On Si its +1/0 levels were on average 0.31 eV too low (28%), and its 0/−1 levels 0.13 eV too high (12%). On SiC those of a C adatom over a second-layer C, which may not be the measured centre, were 2.01 eV too high (62%). Against 46 measured levels of main-group defects in bulk crystals, placed in the middle of such stacks' channels, HSE06 gave a value for 43, and was 0.13 eV off on average (7% of the gap). That missed our marks, but beat predicting no change between like cases. Against 24 measured levels of transition metals placed likewise, HSE06 was 0.18 eV off on average (13% of the gap). That passed our check. Against 9 measured levels in insulators, which are less surely assigned, HSE06 gave a value for 7, and was 0.54 eV off on average (8% of the insulator's calculated gap), mostly too low. That missed our marks, but beat predicting no change between like cases. Against 36 measured valence offsets at insulators, HSE06 was 0.73 eV off on average (36% of their size), mostly too low. That missed our marks, but beat predicting no change between like cases. HSE06's isotropic hyperfine couplings were a median of 22% from 9 measured ones. That missed our marks, but beat predicting no change between like cases."], "members": [{"member": "6.0 Å into the amorphous HfO₂ from interface 2, amorphous InGaZn₄O₇ over amorphous HfO₂ (at Hf156, which was bonded to six O)", "note": "In HSE06's charge +1 the stack's own anions have bonded to each other (O213–O258), which takes two holes. A level that makes such a bond may be the stack's own, and the search reaches it beside only some defects.", "HSE06": 8.21, "HISS": 8.45, "r²SCAN": 7.94}, {"member": "2.0 Å into the amorphous HfO₂ from interface 2, amorphous InGaZn₄O₇ over amorphous HfO₂ (at Hf147, which was bonded to eight O)", "note": "In charge +1 the atoms ended in different forms in HSE06 and r²SCAN, so part of their difference is one of structure. In HSE06's charge 0 the stack has rebonded well beyond the defect, and an atom over 5 Å away has moved by over 1 Å. Its energy and levels include that rearrangement. In HSE06's charge +1 the stack's own anions have bonded to each other (O108–O242), which takes two holes. A level that makes such a bond may be the stack's own, and the search reaches it beside only some defects. In HSE06's charge 0 and −1 the atoms that have moved or rebonded reach nearly or right across the cell, so that form may need its own periodic images. ", "HSE06": 7.57, "HISS": 7.77, "r²SCAN": 7.4}, {"member": "1.1 Å into the amorphous HfO₂ from interface 2, amorphous InGaZn₄O₇ over amorphous HfO₂ (at Hf180, which was bonded to six O)", "note": "In HSE06's charge +1 the stack's own anions have bonded to each other (O188–O197), which takes two holes. A level that makes such a bond may be the stack's own, and the search reaches it beside only some defects. A cell of twice the area moves HSE06's energy of charge −1 by +0.29 eV, so the values aren't converged to better than that.", "HSE06": 7.71, "HISS": 8.05, "r²SCAN": 7.38}, {"member": "0.6 Å into the amorphous HfO₂ from interface 2, amorphous InGaZn₄O₇ over amorphous HfO₂ (at Hf148, which was bonded to seven O)", "note": "In HSE06's charge +1 the stack's own anions have bonded to each other (O209–O226), which takes two holes. A level that makes such a bond may be the stack's own, and the search reaches it beside only some defects. In HSE06's charge +1, 0 and −1 the atoms that have moved or rebonded reach nearly or right across the cell, so that form may need its own periodic images. ", "HSE06": 8.02, "HISS": 8.5, "r²SCAN": 7.68}], "agreement": {"margin": 0.05, "all methods": {"on_each_member's_sign": {"agree": 4, "disagree": 0}, "on_each_pair's_order": {"agree": 4, "disagree": 0, "too_close_to_tell": 2}}, "HISS against HSE06": {"on_each_member's_sign": {"agree": 4, "disagree": 0}, "on_each_pair's_order": {"agree": 5, "disagree": 0, "too_close_to_tell": 1}, "mean_difference": 0.315, "mean_absolute_difference_as_percent_of_the_mean_size": 4.0, "mean_absolute_difference_in_changes_between_members_as_percent_of_their_mean_size": 42.2}, "r²SCAN against HSE06": {"on_each_member's_sign": {"agree": 4, "disagree": 0}, "on_each_pair's_order": {"agree": 5, "disagree": 0, "too_close_to_tell": 1}, "mean_difference": -0.278, "mean_absolute_difference_as_percent_of_the_mean_size": 3.5, "mean_absolute_difference_in_changes_between_members_as_percent_of_their_mean_size": 25.6}}}, {"quantity": "the formation energy of charge −1, in eV, with atoms exchanged with their elements and the Fermi level at the valence edge of amorphous InGaZn₄O₇", "methods_and_checks": ["Plane-wave PAW DFT, with waves that fade out about a cutoff of 510 eV and end at 561, the one k-point (¼, ¼, ¼) and 0.01 eV of Gaussian smearing. The meta-GGA r²SCAN and the screened hybrid HSE06 each relaxed all the atoms, at a fixed lattice. Each cell is a periodic stack of 200 to 350 atoms or so, and a charge's images are corrected for in a model of layered dielectrics. Each charge has the lowest form that a search found near that site with the charge kept at the defect. Where a level lies outside the stack's gap, one of its charges is only metastable, and may lie several eV over a form that gives its carrier to the bands. A layer's band edges are calculated apart, in the same functional on a k-mesh, and lined up by the potential at its inner atoms. They are the bulk material's, and lack a thin layer's confinement, though a monolayer's are those of the lone sheet. A crystal's have r²SCAN's shift from spin–orbit coupling, which nothing else has, and a glass's lie in the tails of its bands. Against 10 measured levels of dangling bonds at Si and SiC under SiO₂, HSE06 was 0.58 eV off on average (28% of the gap). That failed our check, as it did no better between like cases than predicting no change. On Si its +1/0 levels were on average 0.31 eV too low (28%), and its 0/−1 levels 0.13 eV too high (12%). On SiC those of a C adatom over a second-layer C, which may not be the measured centre, were 2.01 eV too high (62%). Against 46 measured levels of main-group defects in bulk crystals, placed in the middle of such stacks' channels, HSE06 gave a value for 43, and was 0.13 eV off on average (7% of the gap). That missed our marks, but beat predicting no change between like cases. Against 24 measured levels of transition metals placed likewise, HSE06 was 0.18 eV off on average (13% of the gap). That passed our check. Against 9 measured levels in insulators, which are less surely assigned, HSE06 gave a value for 7, and was 0.54 eV off on average (8% of the insulator's calculated gap), mostly too low. That missed our marks, but beat predicting no change between like cases. Against 36 measured valence offsets at insulators, HSE06 was 0.73 eV off on average (36% of their size), mostly too low. That missed our marks, but beat predicting no change between like cases. HSE06's isotropic hyperfine couplings were a median of 22% from 9 measured ones. That missed our marks, but beat predicting no change between like cases."], "members": [{"member": "6.0 Å into the amorphous HfO₂ from interface 2, amorphous InGaZn₄O₇ over amorphous HfO₂ (at Hf156, which was bonded to six O)", "note": "In HSE06's charge +1 the stack's own anions have bonded to each other (O213–O258), which takes two holes. A level that makes such a bond may be the stack's own, and the search reaches it beside only some defects.", "HSE06": 9.49, "HISS": 10.22, "r²SCAN": 8.41}, {"member": "2.0 Å into the amorphous HfO₂ from interface 2, amorphous InGaZn₄O₇ over amorphous HfO₂ (at Hf147, which was bonded to eight O)", "note": "In charge +1 the atoms ended in different forms in HSE06 and r²SCAN, so part of their difference is one of structure. In HSE06's charge 0 the stack has rebonded well beyond the defect, and an atom over 5 Å away has moved by over 1 Å. Its energy and levels include that rearrangement. In HSE06's charge +1 the stack's own anions have bonded to each other (O108–O242), which takes two holes. A level that makes such a bond may be the stack's own, and the search reaches it beside only some defects. In HSE06's charge 0 and −1 the atoms that have moved or rebonded reach nearly or right across the cell, so that form may need its own periodic images. ", "HSE06": 8.93, "HISS": 9.72, "r²SCAN": 7.84}, {"member": "1.1 Å into the amorphous HfO₂ from interface 2, amorphous InGaZn₄O₇ over amorphous HfO₂ (at Hf180, which was bonded to six O)", "note": "In HSE06's charge +1 the stack's own anions have bonded to each other (O188–O197), which takes two holes. A level that makes such a bond may be the stack's own, and the search reaches it beside only some defects. A cell of twice the area moves HSE06's energy of charge −1 by +0.29 eV, so the values aren't converged to better than that.", "HSE06": 8.85, "HISS": 9.56, "r²SCAN": 7.85}, {"member": "0.6 Å into the amorphous HfO₂ from interface 2, amorphous InGaZn₄O₇ over amorphous HfO₂ (at Hf148, which was bonded to seven O)", "note": "In HSE06's charge +1 the stack's own anions have bonded to each other (O209–O226), which takes two holes. A level that makes such a bond may be the stack's own, and the search reaches it beside only some defects. In HSE06's charge +1, 0 and −1 the atoms that have moved or rebonded reach nearly or right across the cell, so that form may need its own periodic images. ", "HSE06": 9.01, "HISS": 9.83, "r²SCAN": 7.95}], "agreement": {"margin": 0.05, "all methods": {"on_each_member's_sign": {"agree": 4, "disagree": 0}, "on_each_pair's_order": {"agree": 5, "disagree": 0, "too_close_to_tell": 1}}, "HISS against HSE06": {"on_each_member's_sign": {"agree": 4, "disagree": 0}, "on_each_pair's_order": {"agree": 6, "disagree": 0}, "mean_difference": 0.763, "mean_absolute_difference_as_percent_of_the_mean_size": 8.4, "mean_absolute_difference_in_changes_between_members_as_percent_of_their_mean_size": 19.5}, "r²SCAN against HSE06": {"on_each_member's_sign": {"agree": 4, "disagree": 0}, "on_each_pair's_order": {"agree": 5, "disagree": 0, "too_close_to_tell": 1}, "mean_difference": -1.06, "mean_absolute_difference_as_percent_of_the_mean_size": 11.7, "mean_absolute_difference_in_changes_between_members_as_percent_of_their_mean_size": 14.5}}}]}